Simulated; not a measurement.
{"formula": "MgMn5O8", "space_group": "I-4m2", "property": "band gap and magnetic moments under pressure", "method": {"name": "r²SCAN+U (U = 1.7 eV on Mn), from cells of slightly less and more volume with the shape and atoms relaxed, at 0 K", "program": "dft", "known_error": "In our tests of r²SCAN on nine mostly stiff crystals without moments, the gap's dE/d ln V was on average 1.0 eV from the measured one and its dE/dP 7 meV per GPa, though a soft crystal's error per GPa can be many times that, and those tests say nothing of a magnet's slopes."}, "notes": ["The remaining notes are on the crystal's structure and ground state.", "In our tests on oxides, the gap in r²SCAN with a U missed measured ones by 0.5 eV on average, and was about as often too wide as too narrow.", "r²SCAN+U can choose the wrong magnetic order, or give one to a crystal that really has none."], "caution": "The crystal's structure or ground state is in some doubt; see the notes after the results.", "structure": {"cell": {"a": 5.754, "c": 9.415}, "sites": [["Mg", "2a", 0, 0, 0], ["Mn", "2c", 0, 0.5, 0.25], ["Mn", "8i", 0.2512, 0, 0.3757], ["O", "8i", 0.2221, 0, 0.6172], ["O", "8i", 0.2741, 0, 0.129]], "relaxed_in": "r²SCAN+U (U = 1.7 eV on Mn)", "starting_structure": "a calculated one from the Materials Project"}, "values": {"gap_slope_with_pressure_meV_per_GPa": -16.0, "gap_slope_with_log_volume_eV": 2.24, "least_direct_gap_slope_with_log_volume_eV": 2.15, "log_moment_slope_with_log_volume": 0.19, "hydrostatic_bulk_modulus_GPa": 140}, "ground_state": {"method": "r²SCAN+U", "program": "dft", "energy_above_hull_meV_per_atom": 2, "band_gap_eV": 1.43, "magnetic_order": "ferrimagnetic", "kind_of_order_is_decided_in_this_method": false}, "notes_on_the_results": {"notes": ["With 2% less and more volume (steps of 0.02 in ln V), and the shape and atoms relaxed, in the same magnetic order, the pressure changes by +2.96 and −2.63 GPa, which is a bulk modulus of 140 GPa. Each 1% of volume changes a by 0.23% and c by 0.55%.", "The r²SCAN+U gap changes by −45 meV when squeezed and by +44 meV when stretched, so dE/d ln V is 2.24 eV and dE/dP is −16.0 meV per GPa.", "The least direct gap changes by −44 meV when squeezed and by +42 meV when stretched, so its dE/d ln V is 2.15 eV and its dE/dP is −15.4 meV per GPa.", "The integral of the spin density's size, which is 1.51 μB per atom, changes by −0.38% when squeezed and by +0.37% when stretched, so d ln m/d ln V is 0.19. The net moment doesn't change.", "The remaining notes are on the crystal's structure and ground state.", "The magnetic order is undecided, since most of the net moment is that of Mn spins, alone or in chains or layers, on which the other spins' couplings largely cancel, and no order was obtained that differs only in that these alternate.", "In its magnetic order, a distortion strains the crystal by up to 0.4% and shifts atoms by up to 0.01 Å, which is averaged out in the structure that is given."]}, "run_times": {"this_property": ["r²SCAN+U relaxation in a fixed cell, 9 runs (14 atoms, 245 k-points, spin-polarised): from 25 s (3 steps) to 60 s (5 steps) on 16 vCPUs (AMD EPYC), summing to 6.2 min.", "r²SCAN+U single point with band energies, 3 runs (14 atoms, 245 k-points, bands at 79 k-points, spin-polarised): 22 to 30 s each on 16 vCPUs (AMD EPYC), summing to 75 s.", "Together these used 2.0 vCPU-hours."]}}